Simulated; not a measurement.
{"formula": "Sc5MgRh6", "space_group": "Immm", "property": "optical response and colour of a metal", "method": {"name": "r²SCAN", "program": "dft", "known_error": "In our tests on 21 metals, its reflectance near 633 nm missed the measured one by 4 percentage points in the median, but by 19 to 28 in copper, TiN and AuAl₂, and in an earlier test by 38 in VN."}, "notes": ["The spectrum is that of independent particles, without local fields or spin–orbit coupling. The free electrons' damping isn't calculated, but taken as 0.1 eV. The transitions between bands are smeared by 0.1 eV, and their lifetimes, which would smooth peaks and dips, are left out.", "A reflectance is a flat surface's at normal incidence, and the colour is that of its mirror reflection in daylight. They and ε are means over polarisations. The film is free-standing and has that mean ε, and the sunlight is AM1.5G. The sphere is far smaller than the wavelength, and a value for a range is a mean over photon energy. The dip is the lowest clear local minimum from 390 to 750 nm, and its place is only rough.", "The lowest plasmon is taken as the first energy at which ε₁ rises through zero with an ε₂ under 2, or under 5 if that zero is sharp. The strongest peak of energy loss can lie far higher. Over 8 eV ε₁ often grazes zero, so the plasmon can be many eV wide, and another zero could have counted. Its energy hasn't been tested against measurement."], "values": {"unscreened_plasma_energy_of_free_electrons_eV": 4.41, "least_unscreened_plasma_energy_over_polarisations_eV": 4.24, "polarisation_of_plasmon_and_onset": "none, as they are those of the mean ε", "lowest_plasmon_eV": 10.91, "interband_onset_eV": null, "reflectance_percent": {"450 nm": 32, "550 nm": 48, "633 nm": 60, "650 nm": 62}, "permittivity_at_633_nm": {"ε1": -7.0, "ε2": 11}, "dip_in_reflectance": {"wavelength_nm": 410, "reflectance_percent": 30}, "interband_ε2": {"0.5 eV": 65, "0.75 eV": 57, "1 eV": 47, "1.25 eV": 31, "1.5 eV": 20, "2 eV": 11, "3 eV": 7.2, "5 eV": 14}, "plasmonic_quality_−ε1/ε2_at_633_nm": 0.61, "colour_CIELAB": {"L*": 75, "a*": 5, "b*": 19, "C*": 20}, "sunlight_absorbed_by_an_opaque_piece_percent": 40, "daylight_through_a_10_nm_film_percent": 42, "width_of_hyperbolic_range_eV": 0.0, "absorption_of_a_small_sphere_in_water_um2_per_um3": {"400 to 700 nm": 23, "700 to 1350 nm": 4.8}, "mean_interband_ε2_from_800_to_2500_nm": 43}, "structure": {"cell": {"a": 4.507, "b": 6.391, "c": 13.501}, "sites": [["Sc", "2a", 0, 0, 0], ["Sc", "4i", 0, 0, 0.3393], ["Sc", "4j", 0.5, 0, 0.1684], ["Mg", "2d", 0.5, 0, 0.5], ["Rh", "4h", 0, 0.2547, 0.5], ["Rh", "8l", 0, 0.2482, 0.1676]], "relaxed_in": "r²SCAN", "starting_structure": "a calculated one from the Alexandria database"}, "ground_state": {"method": "r²SCAN", "program": "dft", "energy_above_hull_meV_per_atom": 0, "magnetic_order": "none"}, "notes_on_the_results": {"notes": ["The free electrons' plasma energy is 4.41 eV (4.3 along a, 4.6 along b and 4.2 along c). The mean ε₁ first rises through zero at 2.51 eV, but with an ε₂ of 7.6 that is too damped to count as a plasmon. The lowest zero that is sharp, or has little loss, is the plasmon at 10.91 eV.", "Up to 8 eV, the mean ε₂ of the transitions between bands has a local peak of 20 at 4.5 eV. It is already over 1 at 0.3 eV, the lowest energy that is looked at, so no onset is given. A clear window, in which it stays under 1 just above the plasmon, is looked for only where the plasmon lies under 5 eV.", "Between 0.5 and 5 eV, a small sphere of it in water absorbs with its most prominent peak at 2.43 eV, where its cross-section for each volume is 30 μm² per μm³ and ε is −1.0 + 7.7i for the polarisation that absorbs most. By 5 eV that cross-section has risen further, to 37. The sphere's plasmon needs ε₁ near −3.5 and a small ε₂.", "From 4.50 eV to 4.56 eV, ε₁ is negative for one polarisation and positive for another. But to count as hyperbolic it has to be larger in size than ε₂ in both, and no such range is 0.05 eV wide. Within that stretch it comes nearest at 4.53 eV, where ε is −0.46 + 20i along a, 0.70 + 20i along b and −0.87 + 20i along c."]}, "run_times": {"this_property": ["r²SCAN single point with independent-particle optics (12 atoms, 320 k-points, 160-point k-mesh for the optics, 200 bands, k·p interpolation between the k-points): 2.6 min on 4 vCPUs (AMD EPYC)."]}}